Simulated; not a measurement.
{"formula": "Ge2SiAs3", "space_group": "C2/m", "property": "infrared spectrum", "method": {"name": "r²SCAN+rVV10, from the harmonic vibrations at Γ and the Born charges, with the response to a field in r²SCAN", "program": "dft", "known_error": "In our tests of r²SCAN on 200 measured infrared and Raman lines of 41 crystals, half of the frequencies were within 1.6% and nine in ten within 7%, soft ones worst, but no intensity was compared with a measurement."}, "notes": ["By symmetry, the optical modes are 12Ag + 6Bg, seen in Raman spectra alone; and 5Au + 10Bu, seen in infrared spectra alone.", "Only a few kinds of bond are examined in naming a mode's motion, so it may also stretch others.", "The lines are at their harmonic, transverse frequencies. Stability away from Γ wasn't calculated. Intensities are areas, averaged over directions and for a mole of the formula as it's written. A relative one has the largest as 100, and is null where symmetry forbids the line. Brackets give the direction of the field that is absorbed. Only the main shares of the kinetic energy are given."], "caution": "The crystal's structure or ground state is in some doubt; see the notes after the results.", "values": {"infrared_active_lines": 15, "strongest_line_cm-1": 351, "its_intensity_km_per_mol": 142, "total_intensity_km_per_mol": 437, "highest_polar_longitudinal_frequency_cm-1": 429, "lines": [{"frequency_cm-1": 59, "symmetry": "Ag", "relative_intensity": null, "raman_active": true, "kinetic_energy": "As 59%, Ge 34%"}, {"frequency_cm-1": 61, "symmetry": "Bu (⊥ b)", "relative_intensity": 0, "raman_active": false, "kinetic_energy": "As 56%, Ge 38%"}, {"frequency_cm-1": 65, "symmetry": "Bg", "relative_intensity": null, "raman_active": true, "kinetic_energy": "As 55%, Ge 41%"}, {"frequency_cm-1": 80, "symmetry": "Au (∥ b)", "relative_intensity": 0, "raman_active": false, "kinetic_energy": "As 53%, Ge 45%"}, {"frequency_cm-1": 84, "symmetry": "Ag", "relative_intensity": null, "raman_active": true, "kinetic_energy": "As 63%, Ge 27%"}, {"frequency_cm-1": 84, "symmetry": "Bg", "relative_intensity": null, "raman_active": true, "kinetic_energy": "As 56%, Ge 41%"}, {"frequency_cm-1": 96, "symmetry": "Ag", "relative_intensity": null, "raman_active": true, "kinetic_energy": "As 58%, Ge 41%"}, {"frequency_cm-1": 97, "symmetry": "Bg", "relative_intensity": null, "raman_active": true, "kinetic_energy": "As 70%, Si 17%"}, {"frequency_cm-1": 108, "symmetry": "Au (∥ b)", "relative_intensity": 2, "raman_active": false, "kinetic_energy": "As 68%, Ge 17%"}, {"frequency_cm-1": 119, "symmetry": "Ag", "relative_intensity": null, "raman_active": true, "kinetic_energy": "As 70%, Ge 19%"}, {"frequency_cm-1": 132, "symmetry": "Bu (⊥ b)", "relative_intensity": 12, "raman_active": false, "kinetic_energy": "Ge 65%, As 35%"}, {"frequency_cm-1": 148, "symmetry": "Bu (⊥ b)", "relative_intensity": 2, "raman_active": false, "kinetic_energy": "As 85%"}, {"frequency_cm-1": 158, "symmetry": "Ag", "relative_intensity": null, "raman_active": true, "kinetic_energy": "As 91%"}, {"frequency_cm-1": 175, "symmetry": "Bu (⊥ b)", "relative_intensity": 3, "raman_active": false, "kinetic_energy": "As 89%"}, {"frequency_cm-1": 178, "symmetry": "Ag", "relative_intensity": null, "raman_active": true, "kinetic_energy": "As 91%"}, {"frequency_cm-1": 204, "symmetry": "Bu (⊥ b)", "relative_intensity": 30, "raman_active": false, "kinetic_energy": "As 76%, Ge 24%"}, {"frequency_cm-1": 235, "symmetry": "Ag", "relative_intensity": null, "raman_active": true, "kinetic_energy": "As 58%, Ge 39%"}, {"frequency_cm-1": 241, "symmetry": "Bu (⊥ b)", "relative_intensity": 23, "raman_active": false, "kinetic_energy": "Ge 49%, As 48%"}, {"frequency_cm-1": 249, "symmetry": "Au (∥ b)", "relative_intensity": 14, "raman_active": false, "kinetic_energy": "Ge 51%, As 49%"}, {"frequency_cm-1": 251, "symmetry": "Bg", "relative_intensity": null, "raman_active": true, "kinetic_energy": "Ge 53%, As 47%"}, {"frequency_cm-1": 257, "symmetry": "Au (∥ b)", "relative_intensity": 44, "raman_active": false, "kinetic_energy": "Ge 51%, As 49%"}, {"frequency_cm-1": 259, "symmetry": "Bg", "relative_intensity": null, "raman_active": true, "kinetic_energy": "Ge 51%, As 49%"}, {"frequency_cm-1": 264, "symmetry": "Ag", "relative_intensity": null, "raman_active": true, "kinetic_energy": "Ge 67%, As 31%"}, {"frequency_cm-1": 273, "symmetry": "Bu (⊥ b)", "relative_intensity": 14, "raman_active": false, "kinetic_energy": "Ge 62%, As 37%"}, {"frequency_cm-1": 280, "symmetry": "Bu (⊥ b)", "relative_intensity": 9, "raman_active": false, "kinetic_energy": "Ge 56%, As 42%"}, {"frequency_cm-1": 280, "symmetry": "Ag", "relative_intensity": null, "raman_active": true, "kinetic_energy": "Ge 60%, As 39%"}, {"frequency_cm-1": 293, "symmetry": "Ag", "relative_intensity": null, "raman_active": true, "kinetic_energy": "Ge 82%, As 17%"}, {"frequency_cm-1": 350, "symmetry": "Bg", "relative_intensity": null, "raman_active": true, "kinetic_energy": "Si 76%, As 24%", "motion": "stretches Si–As"}, {"frequency_cm-1": 351, "symmetry": "Au (∥ b)", "relative_intensity": 100, "raman_active": false, "kinetic_energy": "Si 76%, As 24%", "motion": "stretches Si–As"}, {"frequency_cm-1": 401, "symmetry": "Bu (⊥ b)", "relative_intensity": 17, "raman_active": false, "kinetic_energy": "Si 81%", "motion": "stretches Si–As"}, {"frequency_cm-1": 405, "symmetry": "Ag", "relative_intensity": null, "raman_active": true, "kinetic_energy": "Si 83%, As 15%", "motion": "stretches Si–As"}, {"frequency_cm-1": 422, "symmetry": "Ag", "relative_intensity": null, "raman_active": true, "kinetic_energy": "Si 76%, Ge 15%", "motion": "stretches Ge–Si and Si–As"}, {"frequency_cm-1": 427, "symmetry": "Bu (⊥ b)", "relative_intensity": 37, "raman_active": false, "kinetic_energy": "Si 84%", "motion": "stretches Si–As and Ge–Si"}]}, "structure": {"cell": {"a": 16.115, "b": 3.741, "c": 9.607, "beta": 104.11}, "sites": [["Ge", "4i", 0.0685, 0, 0.0895], ["Ge", "4i", 0.2598, 0, 0.7049], ["Si", "4i", 0.371, 0, 0.5799], ["As", "4i", 0.0385, 0, 0.3313], ["As", "4i", 0.3406, 0, 0.3256], ["As", "4i", 0.3428, 0, 0.9547]], "relaxed_in": "r²SCAN+rVV10", "starting_structure": "a calculated one, made by putting other elements into a structure from the Materials Project or the Crystallography Open Database and relaxing it with the learned potential PET-OMat"}, "ground_state": {"method": "r²SCAN+rVV10", "program": "dft", "energy_above_hull_meV_per_atom": 4, "magnetic_order": "none"}, "notes_on_the_results": {"notes": ["The Born charges, as means over directions and each element's atoms, are 1.03 for Ge, 1.00 for Si and −1.02 for As. A line's dipole needn't follow from the mean Born charges, since their principal values run from 0.11 to 1.75 for Ge, from 0.09 to 1.58 for Si and from −1.78 to 0.22 for As.", "The remaining notes are on the crystal's structure and ground state.", "At its size, the gap in r²SCAN+rVV10 is typically 20 to 40% too narrow, by our tests, and can be under half the real one."]}, "run_times": {"this_property": ["r²SCAN+rVV10 finite-difference Γ-point phonons with their ground state (12 atoms, 96 k-points): 99 s on 16 vCPUs (AMD EPYC).", "r²SCAN DFPT permittivity and Born charges with their ground state (12 atoms, 96 k-points, 432-point k-mesh for the density and further k-points of its own for the field's response): 2.2 min on 16 vCPUs (AMD EPYC).", "Together these used 62 vCPU-minutes."]}}